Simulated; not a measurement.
{"formula": "Na5IO4Cl2", "space_group": "Amm2", "property": "orbital make-up of the electronic states", "method": {"name": "r²SCAN, with Löwdin's projections of the states", "program": "our DFT code", "known_error": "In our tests on 61 crystals, our DFT code and VASP agreed within 0.05 eV on a centre and 1 point on a share nine times in ten, but another choice of orbitals often changes a share by 10 to 60% of itself, and typically moves a centre by 0.1 eV, or by 0.3 for an early metal's d and 0.7 for a metal's p."}, "notes": ["Our DFT code projects the states on free atoms' orbitals, made orthogonal by Löwdin's method, and our own script averages over energy, so counts and shares are approximate.", "A shell's centre is the mean energy of the middle 80% of its filled states, over all its element's atoms, and its marks are the means around their 10% and 90% points. Its count includes its share of the bonds, so a formally empty shell has one too.", "What a shell has below the lowest energy that is counted, as in the 2s bands of N, O and F, is left out, so its count can be short.", "Energies are from the valence-band top, and states are counted down to −12 eV. A shell may have gaps between its marks, so its centre is a mean and needn't be a level. Weight in a distant band can pull a mark far out, and the centre too.", "The shares of the highest filled and the lowest empty state are means over any states that are degenerate with them. Those within 0.3 eV can differ, since a flatter band nearby can outweigh that state.", "The rest of the states lies in shells that aren't named, such as most elements' outer s, or in no orbital, as between the atoms. Most metals' empty p shells aren't projected on, so their neighbours' counts and shares take in part of that weight.", "These states are calculated without spin–orbit coupling, which would split I 5p.", "The remaining notes are on the crystal's structure and ground state.", "The gap in r²SCAN is typically 20 to 30% too narrow, by our tests."], "structure": {"cell": {"a": 6.905, "b": 10.681, "c": 6.294}, "sites": [["Na", "2a", 0, 0, 0], ["Na", "8f", 0.2811, 0.198, 0.35], ["I", "2b", 0.5, 0, 0.0216], ["Cl", "4d", 0, 0.1661, 0.6639], ["O", "4c", 0.2834, 0, 0.1951], ["O", "4e", 0.5, 0.1824, 0.0472]], "relaxed_in": "r²SCAN", "starting_structure": "a calculated one from the Alexandria database"}, "values": {"filled_shells": {"I 5p": {"electrons_per_atom": 2.3, "centre_eV": -5.18, "lower_mark_eV": -5.8, "upper_mark_eV": -2.5}, "Cl 3p": {"electrons_per_atom": 5.8, "centre_eV": -1.99, "lower_mark_eV": -2.7, "upper_mark_eV": -1.2}, "O 2p": {"electrons_per_atom": 5.1, "centre_eV": -1.99, "lower_mark_eV": -5.3, "upper_mark_eV": -0.3}}, "shares_within_0.3_eV_of_the_valence_band_top_percent": {"O 2p": 81, "I 5p": 7, "Cl 3p": 1, "the rest": 11}, "shares_within_0.3_eV_of_the_conduction_band_bottom_percent": {"I 5p": 43, "O 2p": 31, "Cl 3p": 1, "the rest": 25}, "shares_of_the_highest_filled_state_percent": {"O 2p": 82, "I 5p": 4, "Cl 3p": 3, "the rest": 11}, "shares_of_the_lowest_empty_state_percent": {"I 5p": 34, "O 2p": 29, "the rest": 36}}, "ground_state": {"method": "r²SCAN", "program": "our DFT code", "energy_above_hull_meV_per_atom": 94, "magnetic_order": "none"}, "run_times": {"this_property": ["Our DFT code, r²SCAN single point with density of states (12 atoms, 100 k-points, 800-point k-mesh for the density of states): 20 s on 16 vCPUs (Intel Xeon)."]}}